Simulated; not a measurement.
{"formula": "Ba7SrTi8O24", "space_group": "I4mm", "property": "surface energy and band edges", "of": {"face": "(2 1 1)", "terminations": ["Ti2O4, with Ba2O2 at 0.43 Å, Ti2O4 at 0.86 Å, Ba2O2 at 1.29 Å, Ti2O4 at 1.73 Å and Ba2O2 at 2.15 Å beneath it as cut", "BaSrO2, with Ti2O4 at 0.43 Å beneath it as cut"]}, "method": {"name": "r²SCAN on a slab", "program": "dft"}, "notes": ["The slab's two sides differ, so its energy and stress are their means, and any pair of numbers is in the order of the terminations.", "The slab is bare and stoichiometric. A learned potential (PET-OMat) chose its cut.", "The remaining notes are on the crystal's structure and ground state.", "The gap in r²SCAN is typically 20 to 30% too narrow, by our tests."], "caution": "Some of these results are doubtful; see the notes after them.", "values": {"mean_surface_energy_J_per_m2": null, "ionisation_energy_eV": null, "electron_affinity_eV": null}, "structure": {"cell": {"a": 7.928, "c": 16.353}, "sites": [["Ba", "2a", 0, 0, 0], ["Ba", "2a", 0, 0, 0.2486], ["Ba", "2a", 0, 0, 0.4981], ["Ba", "4b", 0, 0.5, 0.2488], ["Ba", "4b", 0, 0.5, 0.499], ["Sr", "2a", 0, 0, 0.7528], ["Ti", "8c", 0.2482, 0.2482, 0.6292], ["Ti", "8c", 0.2489, 0.2489, 0.8774], ["O", "8c", 0.2455, 0.2455, 0.7406], ["O", "8c", 0.2494, 0.2494, 0.9894], ["O", "8d", 0.2466, 0, 0.8671], ["O", "8d", 0.2481, 0, 0.6189], ["O", "8d", 0.251, 0, 0.1201], ["O", "8d", 0.2511, 0, 0.3679]], "relaxed_in": "r²SCAN", "starting_structure": "an ordered model of a disordered alloy, made by putting other elements into a structure from the Materials Project or the Crystallography Open Database and relaxing it with the learned potential PET-OMat", "slab": {"atoms": 240, "thickness_A": 20.8, "surface_cell": {"a": 9.91, "b": 14.97, "gamma": 88.5}}}, "ground_state": {"method": "r²SCAN", "program": "dft", "energy_above_hull_meV_per_atom": 4, "magnetic_order": "none"}, "notes_on_the_results": {"notes": ["As cut, the slab has an electric field inside, from a polar cut or from charge that passes between its sides, and it wasn't relaxed. Another termination of this face needn't have one. Such a field tilts a slab's levels, and makes its energy depend on its thickness. So its figures are unreliable, and none is given as a value.", "The cut breaks 22.9 Ba–O (2.77 to 2.95 Å), 9.4 Ti–O (1.97 to 2.29 Å) and 4.0 Sr–O (2.70 to 2.94 Å) bonds per nm², for the two new faces together."], "on_the_method": {"known_error": "None applies, since it gives no value."}}, "run_times": {"this_property": ["The learned potential PET-OMat, first guess at the structure, which DFT may not use (40 atoms): 13 s on 4 vCPUs (AMD EPYC).", "The learned potential PET-OMat, screening and relaxations of candidate slabs, 7 runs: from 84 s (at most 128 atoms, 1 face) to 10 min (at most 200 atoms, 6 faces) on 16 vCPUs, summing to 26 min.", "r²SCAN single point, 29 runs: from 27 s (40 atoms, 42 k-points) to 6.4 min (120 atoms, 49 k-points, cell with vacuum) on 16 vCPUs (AMD EPYC), summing to 80 min.", "r²SCAN single point, 4 runs (cell with vacuum): from 11 min (240 atoms, 24 k-points) to 13 min (200 atoms, 28 k-points) on 32 vCPUs (AMD EPYC), summing to 48 min.", "r²SCAN single point, 4 runs (40 atoms): from 38 s (3×3×3 k-mesh) to 72 s (36 k-points) on 4 vCPUs, summing to 3.9 min.", "r²SCAN relaxation in a fixed cell, 6 runs (cell with vacuum): from 72 s (80 atoms, 4 k-points, 9 steps) to 4.0 min (200 atoms, 3 k-points, 9 steps) on 16 vCPUs (AMD EPYC), summing to 14 min.", "r²SCAN single point with band energies, 3 runs (bands at 14 k-points, cell with vacuum): from 3.0 min (120 atoms, 9 k-points) to 9.0 min (200 atoms, 6 k-points) on 16 vCPUs (AMD EPYC), summing to 20 min.", "r²SCAN single point with band energies (40 atoms, 16 k-points, bands at 1 k-point): 14 s on 4 vCPUs (AMD EPYC).", "HSE06 single point with band energies (40 atoms, 16 k-points, bands at 3 k-points): 88 s on 16 vCPUs (AMD EPYC).", "HSE06 single point, 3 runs (cell with vacuum): from 31 min to 63 min (both of those: 120 atoms, 2 k-points) on 32 vCPUs, summing to 2.1 h.", "Together these used 132 vCPU-hours.", "These runs were for 10 cuts of its faces together."]}}